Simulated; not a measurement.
{"title": "Dissociative adsorption, on bare GaN(10-10): SiMe₃(NMe₂) dissociates at its bond to NMe₂", "sort": "dissociative adsorption", "process": "Steps of this sort occur in an inhibitor's adsorption for area-selective deposition. These molecules and this surface are one of many combinations that were calculated for comparison, and need not be a working process.", "equation": "SiMe₃(NMe₂) → SiMe₃* + NMe₂*", "notation": "A star marks what is bound to the surface. Me is methyl and NMe₂ is dimethylamido.", "surface": "bare GaN(10-10)", "molecules": ["SiMe₃(NMe₂), (dimethylamino)trimethylsilane (DMATMS)"], "series": [{"series": "on several surfaces: SiMe₃(NMe₂) dissociates at its bond to NMe₂", "what_changes": "the surface", "here": "bare GaN(10-10)"}], "method": {"slab": "The slab was cut from the bulk crystal, with 4 bilayers and a bare, relaxed back. The lowest 2 are held. The cell has r²SCAN+rVV10's own lattice constants. For this record DFT relaxed all but the 48 held atoms of the slab's 96 (Ga₄₈N₄₈), in a periodic cell of 10.85 by 10.35 Å at 118° (0.99 nm²) that is 27.5 Å high.", "dft": "Plane-wave PAW DFT in our DFT code, with a cutoff of 510 eV (around which the plane waves fade out), the Γ point alone, Gaussian smearing of 0.01 eV and a dipole correction. Each gas is one molecule in a box, at the same cutoff. Structures were converged on r²SCAN+rVV10's own forces, to 0.03 eV/Å unless a doubt says otherwise, by our optimiser, in which a learned potential only chooses the next point. Each energy is then a single point with a search for lower electronic states, magnetic ones included. The values in HSE06-D3(BJ), rev-vdW-DF2, RPBE and ωB97M-V are such single points on r²SCAN+rVV10's structures, and not those methods' own minima or saddles. RPBE has no dispersion term, so can put a state that dispersion binds, as it does a large adsorbed molecule, far too high.", "search": "Paths were searched with the potential PET-MAD (PET-MAD-S 1.6, learned from r²SCAN without spin), with D3(BJ) added. From 4 choices of reacting atoms it relaxed 210 poses with the bonds half made, tried to climb from 33 of them to saddles, and drove the bonds from 20 other starts, and found 13 paths, repeats included. The choices were of these sorts: with the molecule's Si brought to an N atom bonded to three Ga, and its N to a Ga atom bonded to three N, across the bond between those; with the molecule's Si brought to an N atom bonded to three Ga, and its N to a Ga atom bonded to three N; with the molecule's Si brought to an N atom bonded to four Ga, and its N to a Ga atom bonded to three N, across the bond between those. A second learned potential made 150 further searches for saddles and relaxed 200 poses of the adsorbed gas. 3 of the lowest paths were then tried in DFT. The record gives one that runs downhill from the gas if there is one, and otherwise the lowest, preferring those without side reactions. Each saddle has a negative curvature in DFT, and was followed down on both sides. A lower path, or another reaction altogether, may exist. Any barrier between the gas and the path's start wasn't searched for in DFT.", "zero_point_terms": "They are harmonic, from the vibrations of 13 atoms at and around the reacting bonds, with all the others held. Each is for r²SCAN+rVV10's own states, and needn't suit a method whose value is between others. None is given for a value whose free molecule isn't wholly among those atoms. ", "warnings": "The optimiser's points go through the program's interface for dynamics, which can warn of a trajectory's energy whenever the search jumps to an unrelated structure. A real change of electronic state at a given structure shows against its single point, and is then listed as a doubt."}, "known_errors": ["This sort of step missed our check against measurements. Against 2 measured activation energies of water's and methanol's sticking on Si(001), with zero-point terms added, r²SCAN+rVV10 was off by 0.45 eV on average (123% of their mean size), and too low in each. On the same structures the error was 0.27 eV (74%) in HSE06-D3(BJ), 0.33 eV (92%) in rev-vdW-DF2, 0.15 eV (40%) in RPBE. An apparent activation energy of sticking is only a rough measure of the saddle's energy from the gas. No precursor was checked.", "In 97 random steps of this kind, searched with one potential, a second search with twice the tries found a path more than 0.1 eV lower, or one with no barrier, in 16, where barriers averaged 0.9 eV. Three slower ones hadn't ended, and neither search can find a mechanism that wasn't among its routes.", "On our structures, mostly of non-metals, VASP's single points repeated 133 of r²SCAN+rVV10's barriers to 0.008 eV on average (1% of their mean size), and 159 reaction energies to 0.012 eV (1%). A finer k-mesh moved such values by under 0.01 eV on average (under 1%), and by 0.17 eV at most.", "Energies are electronic ones, extrapolated to no smearing, with no zero-point, thermal or entropy terms and no spin–orbit coupling. They hold for this slab and coverage, and the slab's size wasn't varied for this case."], "reacting_bonds": {"site_and_mechanism": "with the molecule's Si brought to an N atom bonded to three Ga, and its N to a Ga atom bonded to three N, across the bond between those", "bonds_to_form": ["Si97–N93", "N111–Ga87"], "bonds_to_break": ["Si97–N111"], "bonds_free_to_break_or_stay": ["N93–Ga87"]}, "outcome": "One saddle was found on the path.", "values": [{"quantity": "barrier", "definition": "The energy of the saddle less that of the path's start.", "eV": {"r²SCAN+rVV10": 0.44, "HSE06-D3(BJ)": 0.41, "rev-vdW-DF2": 0.45, "RPBE": 0.67, "ωB97M-V": 0.46}, "agreement": "The slab's 4 methods with dispersion span 0.05 eV, or 11% of r²SCAN+rVV10's value.", "zero_point_term_to_add_eV": {"r²SCAN+rVV10": -0.02}}, {"quantity": "saddle's energy from the gas", "definition": "The energy of the saddle less that of the reactants apart. It's negative where the saddle lies below the gas's level.", "eV": {"r²SCAN+rVV10": -1.3, "HSE06-D3(BJ)": -1.44, "rev-vdW-DF2": -1.06, "RPBE": 0.59, "ωB97M-V": -1.38}, "agreement": "The slab's 4 methods with dispersion agree on the sign, and span 0.38 eV, or 29% of r²SCAN+rVV10's value. RPBE, without dispersion, has the opposite sign to r²SCAN+rVV10."}, {"quantity": "reverse barrier", "definition": "The energy of the saddle less that of the path's end.", "eV": {"r²SCAN+rVV10": 0.92, "HSE06-D3(BJ)": 1.0, "rev-vdW-DF2": 0.8, "RPBE": 0.73, "ωB97M-V": 1.02}, "agreement": "The slab's 4 methods with dispersion span 0.22 eV, or 24% of r²SCAN+rVV10's value.", "zero_point_term_to_add_eV": {"r²SCAN+rVV10": -0.02}}, {"quantity": "adsorption energy", "definition": "The energy of the path's start less that of the reactants apart. It's negative where the gas binds, before it reacts. Only places near the reacting sites were searched.", "eV": {"r²SCAN+rVV10": -1.74, "HSE06-D3(BJ)": -1.85, "rev-vdW-DF2": -1.5, "RPBE": -0.08, "ωB97M-V": -1.85}, "agreement": "The slab's 4 methods with dispersion agree on the sign, and span 0.35 eV, or 20% of r²SCAN+rVV10's value. RPBE, without dispersion, has the same sign as r²SCAN+rVV10."}, {"quantity": "reaction energy", "definition": "The energy of the path's end less that of the reactants apart. It's negative where the step releases energy. The product is the minimum in which this path ends, and may not be the lowest.", "eV": {"r²SCAN+rVV10": -2.22, "HSE06-D3(BJ)": -2.45, "rev-vdW-DF2": -1.86, "RPBE": -0.13, "ωB97M-V": -2.4}, "agreement": "The slab's 4 methods with dispersion agree on the sign, and span 0.59 eV, or 27% of r²SCAN+rVV10's value. RPBE, without dispersion, has the same sign as r²SCAN+rVV10."}], "notes": ["A separate search over sites and conformers found no product of this equation alone that lies more than 0.05 eV below this path's.", "No rate is given, since the barrier or the vibrations that were calculated don't support one."], "states": {"about": "All of these are r²SCAN+rVV10's, unless a key names another method. An atom's number is its place in the cell, and a bonded neighbour is any atom within about 1.3 times the sum of the covalent radii, which at a saddle can be a mere contact. Energies count from the surface before the step, with any arriving gas far away. An imaginary wavenumber is from DFT's curvature along a direction that the optimiser's model gave, so its size is a lower limit. A slab's gap and edges are those of the whole thin slab at its k-points, surface states and underside included, so they aren't the material's own. Where a molecule has no bound empty level, its LUMO is a state of its box. The dipole is the whole cell's, and is positive where its positive end is on top.", "in_order": [{"state": "the surface before the step", "is": "a minimum", "lengths_Å": {"N93–Ga87": 1.81}, "bonded_neighbours_Å": {"Ga87": "N93 1.81, N83 1.90, N81 1.90", "N93": "Ga87 1.81, Ga78 1.88, Ga76 1.88"}, "bader_charges_e": {"Ga87": 1.56, "N93": -1.59}, "gap_eV": {"r²SCAN+rVV10": 1.96, "HSE06-D3(BJ)": 2.84}, "band_edges_from_the_vacuum_eV": {"r²SCAN+rVV10": {"highest_filled": -5.85, "lowest_empty": -3.89}, "HSE06-D3(BJ)": {"highest_filled": -6.27, "lowest_empty": -3.43}}, "dipole_e_Å": 0.0}, {"state": "the arriving gas", "is": "a molecule of SiC₅H₁₅N", "lengths_Å": {"Si97–N111": 1.73}, "bonded_neighbours_Å": {"Si97": "N111 1.73, C102 1.87, C98 1.87, C106 1.88", "N111": "C112 1.45, C110 1.45, Si97 1.73"}, "bader_charges_e": {"Si97": 3.02, "N111": -1.51}, "homo_lumo_gap_eV": {"r²SCAN+rVV10": 4.76, "HSE06-D3(BJ)": 5.12}}, {"state": "the path's start", "is": "a minimum", "energy_eV": -1.74, "lengths_Å": {"Si97–N93": 3.27, "N111–Ga87": 2.11, "Si97–N111": 1.85, "N93–Ga87": 1.85}, "bonded_neighbours_Å": {"Ga87": "N93 1.85, N81 1.96, N83 1.96, N111 2.11", "N93": "Ga87 1.85, Ga78 1.87, Ga76 1.87", "Si97": "N111 1.85, C98 1.86, C102 1.86, C106 1.88", "N111": "C112 1.49, C110 1.49, Si97 1.85, Ga87 2.11"}, "bader_charges_e": {"Ga87": 1.66, "N93": -1.64, "Si97": 2.97, "N111": -1.44, "sum over the atoms from the gas": 0.08}, "gap_eV": {"r²SCAN+rVV10": 1.92, "HSE06-D3(BJ)": 2.82}, "dipole_e_Å": 0.6}, {"state": "the saddle", "is": "a saddle", "energy_eV": -1.3, "lengths_Å": {"Si97–N93": 2.28, "N111–Ga87": 1.98, "Si97–N111": 1.99, "N93–Ga87": 1.9}, "angles_deg": {"N111–Si97–N93": 78, "Ga87–N93–Si97": 93, "Si97–N111–Ga87": 100, "N93–Ga87–N111": 88}, "imaginary_wavenumber_per_cm": 88, "bonded_neighbours_Å": {"Ga87": "N93 1.90, N83 1.93, N81 1.93, N111 1.98", "N93": "Ga87 1.90, Ga78 1.91, Ga76 1.92, Si97 2.28", "Si97": "C98 1.87, C102 1.91, C106 1.92, N111 1.99, N93 2.28", "N111": "C110 1.48, C112 1.48, Ga87 1.98, Si97 1.99"}, "bader_charges_e": {"Ga87": 1.67, "N93": -1.69, "Si97": 2.9, "N111": -1.37, "sum over the atoms from the gas": 0.07}, "gap_eV": {"r²SCAN+rVV10": 2.03, "HSE06-D3(BJ)": 2.91}, "dipole_e_Å": 0.27}, {"state": "the path's end", "is": "a minimum", "energy_eV": -2.22, "lengths_Å": {"Si97–N93": 1.8, "N111–Ga87": 1.87, "Si97–N111": 3.2, "N93–Ga87": 2.02}, "bonded_neighbours_Å": {"Ga87": "N111 1.87, N81 1.95, N83 1.95, N93 2.02", "N93": "Si97 1.80, Ga78 1.98, Ga76 1.98, Ga87 2.02", "Si97": "N93 1.80, C98 1.86, C106 1.86, C102 1.91", "N111": "C110 1.45, C112 1.45, Ga87 1.87"}, "bader_charges_e": {"Ga87": 1.7, "N93": -1.91, "Si97": 2.98, "N111": -1.24, "sum over the atoms from the gas": 0.2}, "gap_eV": {"r²SCAN+rVV10": 1.2, "HSE06-D3(BJ)": 2.2}, "dipole_e_Å": 0.22}]}, "structures": {"about": "Positions in Å of the reacting groups and the atoms that hold them, with the vacuum along +z. The slab is periodic in its plane, so two bonded atoms may be printed a cell apart. The minima and saddles are r²SCAN+rVV10's.", "the path's start": "Ga76 2.82 1.50 14.32; Ga78 5.58 3.00 14.31; N81 4.36 -1.31 14.27; N83 7.10 0.18 14.28; Ga87 5.36 0.11 15.17; N93 4.48 1.74 15.14; Si97 4.89 1.01 18.30; C98 6.03 2.47 18.22; H99 6.28 2.80 17.21; H100 5.53 3.31 18.72; H101 6.96 2.29 18.76; C102 3.10 1.41 17.96; H103 3.04 2.41 17.52; H104 2.54 1.40 18.90; H105 2.61 0.74 17.25; C106 4.96 0.34 20.05; H107 4.22 -0.44 20.24; H108 4.72 1.17 20.72; H109 5.94 -0.03 20.36; C110 6.99 -0.55 17.53; N111 5.55 -0.34 17.22; C112 4.82 -1.60 17.52; H113 7.56 0.33 17.27; H114 7.35 -1.41 16.96; H115 7.12 -0.75 18.60; H116 3.75 -1.46 17.36; H117 4.97 -1.89 18.57; H118 5.19 -2.41 16.89", "the saddle": "Ga76 2.82 1.51 14.33; Ga78 5.57 3.01 14.34; N81 4.34 -1.32 14.22; N83 7.11 0.18 14.24; Ga87 5.38 0.06 15.09; N93 4.49 1.73 15.26; Si97 4.45 1.62 17.54; C98 5.82 2.83 17.95; H99 6.44 3.15 17.11; H100 5.32 3.70 18.38; H101 6.47 2.43 18.73; C102 2.84 2.63 17.36; H103 3.08 3.54 16.78; H104 2.48 2.96 18.33; H105 2.04 2.08 16.85; C106 3.98 0.96 19.28; H107 3.05 0.38 19.29; H108 3.80 1.84 19.91; H109 4.75 0.36 19.78; C110 6.68 -0.20 17.63; N111 5.32 -0.11 17.06; C112 4.56 -1.30 17.48; H113 7.29 0.64 17.30; H114 7.15 -1.13 17.30; H115 6.64 -0.18 18.72; H116 3.51 -1.19 17.22; H117 4.61 -1.43 18.56; H118 4.97 -2.20 17.01", "the path's end": "Ga76 2.80 1.49 14.31; Ga78 5.61 3.01 14.31; N81 4.34 -1.29 14.25; N83 7.09 0.20 14.24; Ga87 5.44 -0.04 15.26; N93 4.48 1.74 15.32; Si97 4.22 2.21 17.03; C98 5.78 2.56 17.99; H99 6.43 3.27 17.46; H100 5.49 3.00 18.95; H101 6.36 1.66 18.19; C102 3.31 3.87 17.24; H103 3.84 4.79 16.94; H104 3.24 3.98 18.33; H105 2.25 3.92 16.93; C106 3.07 1.08 17.98; H107 2.09 1.01 17.49; H108 2.93 1.51 18.97; H109 3.46 0.08 18.10; C110 7.11 -0.60 17.52; N111 5.76 -0.60 17.02; C112 5.04 -1.75 17.53; H113 7.69 0.24 17.13; H114 7.67 -1.52 17.27; H115 7.12 -0.50 18.62; H116 4.02 -1.80 17.13; H117 4.94 -1.68 18.63; H118 5.53 -2.70 17.29"}, "run_times": ["search for the step's paths with the learned potential PET-MAD and D3(BJ) (118 atoms): 4,384 s on 16 vCPUs (AMD EPYC).", "first guesses at the step's saddles with the learned potential PET-MAD and D3(BJ) (118 atoms): 296 s on 16 vCPUs (Intel Xeon).", "searches for saddles and their ends with a learned potential, and not DFT, 3 runs (118 atoms): 21 to 216 s each on one shared H100.", "turning groups about their bonds, with no energies: 4 s on 4 vCPUs (AMD EPYC).", "relaxations with a learned potential, and not DFT, 2 runs (118 atoms): 23 to 57 s each on one shared H100.", "checks of the proposed structures with the learned potential PET-MAD and D3(BJ), 2 runs (118 atoms): 30 to 135 s each on 8 vCPUs (AMD EPYC, Intel Xeon).", "r²SCAN+rVV10 relaxation in our DFT code, with the learned potential PET-MAD choosing the steps, 9 runs (96 to 118 atoms): 40 to 80 s each on 16 vCPUs (AMD EPYC, Intel Xeon).", "r²SCAN+rVV10 single point in our DFT code, with a search for lower electronic states, 12 runs (96 to 118 atoms): 54 to 90 s each on 16 vCPUs (AMD EPYC, Intel Xeon).", "r²SCAN+rVV10 relaxation of a molecule in our DFT code, with the learned potential PET-MAD choosing the steps (22 atoms): 36 s on 8 vCPUs (AMD EPYC).", "r²SCAN+rVV10 single point of a molecule in our DFT code, with a search for lower electronic states (22 atoms): 35 s on 8 vCPUs (AMD EPYC).", "r²SCAN+rVV10 search for saddles and their ends in our DFT code, with the learned potential PET-MAD choosing the steps (118 atoms): 857 s on 16 vCPUs (AMD EPYC).", "search for the lowest product with the learned potential PET-MAD and D3(BJ) (118 atoms): 359 s on 16 vCPUs (Intel Xeon).", "rev-vdW-DF2 single point of a molecule in our DFT code, with a search for lower electronic states (22 atoms): 20 s on 8 vCPUs (AMD EPYC).", "RPBE single point of a molecule in our DFT code, with a search for lower electronic states (22 atoms): 12 s on 8 vCPUs (AMD EPYC).", "HSE06-D3(BJ) single point of a molecule in our DFT code, with a search for lower electronic states (22 atoms): 12 s on one H200.", "ωB97M-V single point of a molecule in our DFT code, with a search for lower electronic states (22 atoms): 13 s on one H200.", "rev-vdW-DF2 single point in our DFT code, with a search for lower electronic states (96 atoms): 57 s on 16 vCPUs (AMD EPYC).", "RPBE single point in our DFT code, with a search for lower electronic states (96 atoms): 28 s on 16 vCPUs (AMD EPYC).", "HSE06-D3(BJ) single point in our DFT code, with a search for lower electronic states (96 atoms): 13 s on one H200.", "ωB97M-V single point in our DFT code, with a search for lower electronic states (96 atoms): 21 s on one H200.", "rev-vdW-DF2 single points on 3 structures in our DFT code, with a search for lower electronic states (118 atoms): 165 s on 16 vCPUs (AMD EPYC).", "RPBE single points on 3 structures in our DFT code, with a search for lower electronic states (118 atoms): 164 s on 16 vCPUs (AMD EPYC).", "HSE06-D3(BJ) single points on 3 structures in our DFT code, with a search for lower electronic states (118 atoms): 42 s on one H200.", "ωB97M-V single points on 3 structures in our DFT code, with a search for lower electronic states (118 atoms): 63 s on one H200.", "r²SCAN+rVV10 force constants by finite differences in our DFT code, 4 runs (96 to 118 atoms): 348 to 709 s each on 16 vCPUs (AMD EPYC, Intel Xeon).", "r²SCAN+rVV10 force constants by finite differences in our DFT code (22 atoms): 260 s on 8 vCPUs (AMD EPYC)."]}